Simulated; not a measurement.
{"formula": "Ca2AlRuO6", "space_group": "C2/m", "property": "band gap", "method": {"name": "HSE06, without phonons or spin–orbit coupling", "program": "dft", "known_error": "In our one test on a magnet of a 4d or 5d metal HSE06's gap was about 2 eV wider than the measured one, and in 44 magnetic insulators of 3d metals it missed by 0.7 eV on average."}, "notes": ["Whether the gap is direct is judged in the zone of the magnetic cell, which is 4 times as large as the crystal's primitive cell and folds its bands.", "Excitations within a partly filled d shell can absorb light far below this gap.", "The remaining notes are on the crystal's structure and ground state.", "r²SCAN can choose the wrong magnetic order, or give one to a crystal that really has none."], "caution": "The crystal's structure or ground state is in some doubt; see the notes after the results.", "structure": {"cell": {"a": 9.217, "b": 5.326, "c": 5.368, "beta": 125.58}, "sites": [["Ca", "4i", 0.2506, 0, 0.76], ["Al", "2a", 0, 0, 0], ["Ru", "2d", 0, 0.5, 0.5], ["O", "4i", 0.2467, 0, 0.3251], ["O", "8j", 0.0424, 0.2467, 0.7958]], "relaxed_in": "r²SCAN", "starting_structure": "a calculated one from the Alexandria database"}, "values": {"band_gap_eV": 2.51, "gap_type": "indirect, but nearly direct", "least_direct_gap_eV": 2.54}, "ground_state": {"method": "r²SCAN", "program": "dft", "energy_above_hull_meV_per_atom": 0, "band_gap_eV": 1.26, "magnetic_order": "antiferromagnetic"}, "notes_on_the_results": {"notes": ["The remaining notes are on the crystal's structure and ground state.", "In rougher runs, whose k-points may differ, another magnetic order has nearly the lowest one's energy, and a gap in r²SCAN that is about 0.4 eV narrower.", "The ground state leaves out spin–orbit coupling, which is strong on Ru, and can change or remove the moments, and with them the order and any gap."]}, "run_times": {"this_property": ["HSE06 single point with band energies (40 atoms, 16 k-points, bands at 5 k-points, spin-polarised): 1.8 min on 16 vCPUs (AMD EPYC)."]}}